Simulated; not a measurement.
{"formula": "GaN", "crystal": "GaN", "space_group": "P6_3mc", "property": "how much a point defect lowers the lattice thermal conductivity", "of": {"defect": "Cu between the atoms", "charge": 2, "unpaired_electrons": 1, "masses_amu": {"Cu": 63.5}, "1e20_per_cm3_as_percent_of_the_atoms": 0.11}, "method": {"programs": "VASP 6.6.1, with our own scripts for the relaxations and force constants", "steps": ["The defect's spin and starting structure were taken from a separate search of ours in VASP, among several structures.", "The aim was to relax it in r²SCAN in supercells of 72 and 192 sites, and in HSE06 and PBEsol in 72, in a uniform background charge, and to take its force constants from moving the nearby atoms by ±0.02 Å, for its scattering of phonons. The runs have a cutoff of 420 eV and one k-point, away from Γ, but for r²SCAN's relaxation in the small supercell, which has 3 symmetric ones."], "sites_in_the_supercells": {"small": 72, "large": 192}}, "no_result": "Relaxed in r²SCAN, in the large supercell, its highest filled level lies only 0.09 eV below the lowest empty one of that spin. Its vibrations would then mix those levels, which force constants don't describe.", "structure": {"host": {"cell_in_Å": {"r²SCAN": {"a": 3.189, "c": 5.193}, "HSE06": {"a": 3.184, "c": 5.18}, "PBEsol": {"a": 3.181, "c": 5.182}}, "sites_in_r²SCAN": [["Ga", "2b", 0.3333, 0.6667, 0.0], ["N", "2b", 0.3333, 0.6667, 0.3768]], "starting_structure": "a calculated one from the Materials Project"}}, "notes": ["VASP prints its BRMIX warning once in a charged cell's first, rough run, since that starts from neutral atoms' density. That one is harmless."], "run_times": ["r²SCAN relaxation in VASP, 5 runs (73 to 193 atoms): 1,796 to 19,069 s each on 32 vCPUs (AMD EPYC, Intel Xeon).", "r²SCAN relaxation in VASP (73 atoms): 1,343 s on 16 vCPUs (AMD EPYC).", "r²SCAN force constants in VASP, 13 runs (73 atoms): 1,154 to 2,254 s each on 16 vCPUs (AMD EPYC, Intel Xeon).", "the change in the force constants, and the supercell's stability, 4 runs: 1 to 3 s each on 4 vCPUs (AMD EPYC, Intel Xeon).", "HSE06 relaxation in VASP, 5 runs (73 atoms): 1,536 to 2,728 s each on 32 vCPUs (AMD EPYC).", "PBEsol relaxation in VASP, 2 runs (73 atoms): 524 to 865 s each on 16 vCPUs (AMD EPYC).", "PBEsol force constants in VASP, 3 runs (73 atoms): 1,664 to 3,016 s each on 16 vCPUs (AMD EPYC, Intel Xeon)."]}